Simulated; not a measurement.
{"formula": "TiReSi", "space_group": "P-62m", "property": "optical response and colour of a metal", "method": {"name": "r²SCAN", "program": "dft", "known_error": "In our tests on 21 metals, its reflectance near 633 nm missed the measured one by 4 percentage points in the median, but by 19 to 28 in copper, TiN and AuAl₂, and in an earlier test by 38 in VN."}, "notes": ["The spectrum is that of independent particles, without local fields or spin–orbit coupling. The free electrons' damping isn't calculated, but taken as 0.1 eV. The transitions between bands are smeared by 0.1 eV, and their lifetimes, which would smooth peaks and dips, are left out.", "A reflectance is a flat surface's at normal incidence, and the colour is that of its mirror reflection in daylight. They and ε are means over polarisations. The film is free-standing and has that mean ε, and the sunlight is AM1.5G. The sphere is far smaller than the wavelength, and a value for a range is a mean over photon energy.", "The lowest plasmon is taken as the first energy at which ε₁ rises through zero with an ε₂ under 2, or under 5 if that zero is sharp. The strongest peak of energy loss can lie far higher. Over 8 eV ε₁ often grazes zero, so the plasmon can be many eV wide, and another zero could have counted. Its energy hasn't been tested against measurement."], "values": {"unscreened_plasma_energy_of_free_electrons_eV": 2.28, "least_unscreened_plasma_energy_over_polarisations_eV": 1.7, "polarisation_of_plasmon_and_onset": "along c", "lowest_plasmon_eV": 22.63, "interband_onset_eV": null, "reflectance_percent": {"450 nm": 56, "550 nm": 59, "633 nm": 57, "650 nm": 56}, "permittivity_at_633_nm": {"ε1": 24, "ε2": 33}, "interband_ε2": {"0.5 eV": 27, "0.75 eV": 11, "1 eV": 14, "1.25 eV": 18, "1.5 eV": 19, "2 eV": 35, "3 eV": 24, "5 eV": 10}, "colour_CIELAB": {"L*": 81, "a*": -1, "b*": 3, "C*": 3}, "sunlight_absorbed_by_an_opaque_piece_percent": 46, "daylight_through_a_10_nm_film_percent": 12, "width_of_hyperbolic_range_eV": 0.0, "absorption_of_a_small_sphere_in_water_um2_per_um3": {"400 to 700 nm": 7.7, "700 to 1350 nm": 2.2}, "mean_interband_ε2_from_800_to_2500_nm": 16}, "structure": {"cell": {"a": 6.778, "c": 3.228}, "sites": [["Ti", "3f", 0.4023, 0, 0], ["Re", "3g", 0.7379, 0, 0.5], ["Si", "1a", 0, 0, 0], ["Si", "2d", "1/3", "2/3", 0.5]], "relaxed_in": "r²SCAN", "starting_structure": "a calculated one from the Materials Project"}, "ground_state": {"method": "r²SCAN", "program": "dft", "energy_above_hull_meV_per_atom": 0, "magnetic_order": "none"}, "notes_on_the_results": {"notes": ["The free electrons' plasma energy is 2.28 eV (1.7 across c and 3.1 along c). The plasmon is given for light polarised along c, where the crystal conducts best. That polarisation's ε₁ first rises through zero at 0.55 eV, but with an ε₂ of 22 that is too damped to count as a plasmon. The lowest zero that is sharp, or has little loss, is the plasmon at 22.63 eV.", "Up to 8 eV, the mean ε₂ of the transitions between bands has local peaks of 36 at 2.1 eV and 10 at 6.7 eV. For light polarised along c, the ε₂ of the transitions between bands is already over 1 at 0.3 eV, the lowest energy that is looked at, so no onset is given. A clear window, in which it stays under 1 just above the plasmon, is looked for only where the plasmon lies under 5 eV.", "At 633 nm, depending on the polarisation, it reflects 59% across c and 53% along c, a contrast of 7 points by the unrounded values.", "The absorption of a small sphere of it in water has no strong, clear peak between 0.5 and 5 eV, but rises to 52 μm² per μm³ by 5 eV. The sphere's plasmon needs ε₁ near −3.5 and a small ε₂.", "From 3.06 eV to 3.82 eV, ε₁ is negative for one polarisation and positive for another, and that is the widest of several such stretches. But to count as hyperbolic it has to be larger in size than ε₂ in both, and no such range is 0.05 eV wide. Within that stretch it comes nearest at 3.72 eV, where ε is −1.9 + 18i across c and 2.7 + 23i along c."]}, "run_times": {"this_property": ["r²SCAN single point with independent-particle optics (9 atoms, 686 k-points, 70 empty bands): 14 min on 4 vCPUs (AMD EPYC)."]}}